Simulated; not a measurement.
{"formula": "Ag2AuSn", "space_group": "I-4m2", "property": "relaxed structure and formation energy", "method": {"name": "r²SCAN", "program": "dft", "known_error": "On alloys and other crystals with few anions or none in our tests, it missed measured formation enthalpies by 0.05 eV per atom and volumes by 1.5% on average. Its competing phases and elements may have used any of our builds. Put on one zero, their energies agreed within 0.13 meV per atom in nine of ten, but about one magnetic run in fifty ended in another state."}, "notes": ["The values with spin–orbit coupling rest on a further run, with no atom moved. All the others leave it out.", "The hull is built from a list of measured and predicted phases of these elements, in the same method. Most of those were relaxed by a learned potential and then loosely by DFT, which in a few left the potential's cell as it was.", "In our tests the cohesive energies of 22 transition metals missed by 0.4 eV per atom on average, and a compound carries its elements' errors in proportion.", "The states at the Fermi level are averaged over about 0.1 eV.", "A label such as Ag1 counts that element's sites, in the structure's order.", "The formation energy is relative to fcc Ag, fcc Au and grey Sn.", "Our list of phases has no other structure of this formula, so none was compared.", "r²SCAN puts grey tin, the reference for Sn, about 0.1 eV per atom too far below white tin, the metal (against the real difference in Mehl et al., arXiv:2010.07168). So a metal's formation energy can be about 0.1 eV too high for each Sn atom, as our fit to measured intermetallics also finds, with a wide scatter. That changes its energy above the hull only where elemental Sn is a competing phase."], "structure": {"cell": {"a": 4.37, "c": 7.936}, "sites": [["Ag", "2a", 0, 0, 0], ["Ag", "2c", 0, 0.5, 0.25], ["Au", "2b", 0, 0, 0.5], ["Sn", "2d", 0, 0.5, 0.75]], "relaxed_in": "r²SCAN", "before_relaxation": {"source": "a calculated one from the Alexandria database", "space_group": "I-4m2", "cell": {"a": 4.424, "c": 8.001}, "sites": [["Ag", "2a", 0, 0, 0], ["Ag", "2c", 0, 0.5, 0.25], ["Au", "2b", 0, 0, 0.5], ["Sn", "2d", 0, 0.5, 0.75]]}}, "values": {"formation_energy_eV_per_atom": -0.012, "energy_above_hull_meV_per_atom": 57, "cohesive_energy_eV_per_atom": 3.12, "band_gap_eV": 0.0, "states_at_fermi_level_per_eV_per_atom": 0.2, "unenhanced_sommerfeld_coefficient_mJ_per_K2_per_mol_of_atoms": 0.48, "density_g_per_cm3": 11.65, "volume_Å3_per_atom": 18.94, "magnetic_order": "none", "formation_energy_with_spin_orbit_eV_per_atom": -0.009, "band_gap_with_spin_orbit_eV": 0.0, "states_at_fermi_level_with_spin_orbit_per_eV_per_atom": 0.21, "dimensions_of_bonding": 3, "is_polar": false, "nearest_neighbours_Å": {"Ag–Ag": 2.95, "Ag–Au": 2.95, "Ag–Sn": 2.95}, "neighbours": {"Ag1": "4 Ag at 2.95 Å, 4 Sn at 2.95 Å and 4 Au at 3.09 Å [cuboctahedron]", "Ag2": "4 Ag at 2.95 Å, 4 Au at 2.95 Å and 4 Sn at 3.09 Å [cuboctahedron]", "Au": "8 Ag (4 at 2.95 and 4 at 3.09 Å) and 4 Sn at 2.95 Å [cuboctahedron]", "Sn": "8 Ag (4 at 2.95 and 4 at 3.09 Å) and 4 Au at 2.95 Å [cuboctahedron]"}, "lowest_mixture_of_other_formulas": [{"formula": "Ag8Au", "space_group": "I4/mmm", "share_of_atoms": 0.45, "formation_energy_eV_per_atom": -0.03, "structure_is_from": "Alexandria"}, {"formula": "Au2Sn3", "space_group": "Pnma", "share_of_atoms": 0.417, "formation_energy_eV_per_atom": -0.115, "structure_is_from": "our own calculations"}, {"formula": "Ag3Au", "space_group": "Pm-3m", "share_of_atoms": 0.133, "formation_energy_eV_per_atom": -0.059, "structure_is_from": "the Materials Project"}], "energy_above_that_mixture_meV_per_atom": 57}, "notes_on_the_results": {"notes": ["DFT reaches this structure both by itself and after a learned potential has taken the relaxation's first steps. No distortion of lower symmetry was looked for, except any that an order of spins or orbitals brings, so the crystal may be unstable against one.", "No lower state came from starting with parallel spins."]}, "run_times": {"relaxation_and_ground_state": ["The learned potential PET-MAD, first guess at the structure, which DFT may not use (4 atoms): 15 s on 4 vCPUs (AMD EPYC).", "r²SCAN single point, 5 runs (4 atoms): from 6 s (5×5×5 k-mesh, spin-polarised) to 12 s (432 k-points, spin-polarised, light settings) on 4 vCPUs (AMD EPYC), summing to 42 s.", "r²SCAN relaxation, 3 runs (4 atoms): from 8 s (200 k-points, 4 steps) to 16 s (600 k-points, 6 steps) on 4 vCPUs (AMD EPYC), summing to 36 s.", "r²SCAN relaxation (4 atoms, 15×15×15 k-mesh, 5 steps): 15 s on 16 vCPUs (AMD EPYC).", "r²SCAN single point with band energies (4 atoms, 600 k-points, bands at 307 k-points): 20 s on 4 vCPUs (AMD EPYC).", "r²SCAN single point with density of states (4 atoms, 2,025 k-points): 19 s on 4 vCPUs (AMD EPYC).", "r²SCAN+SOC single point with density of states (4 atoms, 2,025 k-points): 26 s on 16 vCPUs (AMD EPYC).", "Together these used 20 vCPU-minutes."]}}